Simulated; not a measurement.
{"material": "amorphous Y₀.₈Be₀.₂O₁.₄ on Si", "family": "amorphous insulators on silicon, germanium and other cubic channels", "design": {"channel": "Si", "host": "Y", "guest": "Be", "share": 0.2, "nitrogen": 0}, "what": "one periodic stack of amorphous Y₀.₈Be₀.₂O₁.₄ and Si(001), with two interfaces", "formula": "Be10Y40O86Si88", "method": "A stack is periodic, with two abrupt interfaces on Si(001), and has no native oxide, interlayer, hydrogen or fixed charge. The insulator has just enough extra anions to take the electrons of the faces' cut bonds. The insulator was melted and quenched between the faces by the learned potential PET-MAD, with every mass set to 25 u, under restraints that keep the channel whole, its back bonds free of anions, the anions apart and the film unpolarised. Then r²SCAN relaxed it for up to about eight steps at one k-point, with the channel's inner planes held, and lined up the two sides by the potentials at their atoms. The insulator's edges are medians over 6 cells of the glass alone, which PET-MAD quenched and r²SCAN relaxed. They are from PBE0 with 1/ε∞ of exact exchange, in one snapshot of PET-MAD's zero-point and 300 K vibrations. The channel's edges are HSE06's at r²SCAN's lattice, with the valence edge raised as spin–orbit coupling raises r²SCAN's. The code is our DFT code, but for the channel's lattice and spin–orbit shift and the glass's ε∞, which are VASP's.", "check_against_measurements": {"summary": "This method failed its check, against internal photoemission from one group on 12 channels and photoemission from seven groups on silicon. Between channels, a change in the insulator's conduction edge over the channel's valence edge was 0.68 eV off (root mean square), where 0.5 was allowed and predicting no change gives 0.70. A change of insulator was 0.69 eV off for electrons, against 0.64, and 0.87 for holes, against 0.92. Without silica, both were about twice as far off as predicting no change. Against internal photoemission, the conduction edges of insulators other than silica lay 0.5 eV too low on silicon, on average, and 0.5 eV too high on germanium. Barriers for holes were 0.7 eV too high on average, and Al₂O₃'s and HfO₂'s on silicon 0.9 to 2.3 eV too high. Nine of the alloy channels weren't compared, SiGe among them. The channel's gap, which the barrier for electrons subtracts, is unchecked, as are the density, the permittivity and the bonds.", "properties": {}}, "caveats": ["The potential feels no long-range field, and it sets where the ions near the interface end up, and so the interface's dipole. Melting eight pairs again in r²SCAN moved their mean barriers by up to 0.7 eV, and the standard errors leave that out.", "A stack has a gap if r²SCAN gives it over 0.3 eV at its one k-point. The others are averaged in, and the mean is unsound if they are the majority.", "By our own rule, a cell is partly crystallised if its cations' strongest Bragg peak is over half a perfect crystal's. Glassy ones have 0.15 to 0.4 of it, and some lie between.", "The hybrid's gaps of these glasses can miss those of real films by about 2 eV either way. Silica's is 9.9 eV against a measured 8.9 (Afanas'ev and Stesmans, 2000)."], "against_photoemission": "This very pair wasn't compared. In the check's Y₂O₃ on Si, the insulator's conduction edge over the channel's valence edge is 0.13 eV below the median of 2 series of measurements (whose values span 0.4 eV), and the barrier for holes is 0.14 eV below the median of 2 series of measurements (whose values span 0.8 eV). This design may miss by another amount.", "this_stack": {"electron_barrier_ev": 2.011, "hole_barrier_ev": 2.894, "r2scan_gap_at_one_k_point_ev": 1.172}, "mean_of_all_stacks": {"electron_barrier_ev": 2.03, "hole_barrier_ev": 2.875, "percent_with_a_gap": 90.0}, "partly_crystallised": false, "strongest_bragg_peak_of_the_cations": 0.185, "mean_atom_of_the_channel_faces": {"bonds_to_insulator_anions": 2.0, "bonds_to_insulator_cations": 0.0, "bonds_along_the_face": 0.0, "share_with_under_four_bonds": 0.0}, "largest_force_left_ev_angstrom": 0.091, "quench_ps": 14.1, "structure_from_learned_potential": {"lattice_angstrom": [[10.88, 0.0, 0.0], [0.0, 10.88, 0.0], [0.0, 0.0, 31.544]], "sites_fractional": [["Si", 0.0298, 0.0176, 0.4332], ["Si", 0.2247, 0.2381, 0.4359], ["Si", 0.9878, 0.4742, 0.4329], ["Si", 0.2693, 0.7593, 0.4349], ["Si", 0.4762, 0.9686, 0.4389], ["Si", 0.7815, 0.2624, 0.4286], ["Si", 0.522, 0.5235, 0.4308], ["Si", 0.7312, 0.7235, 0.4267], ["Si", 0.1255, 0.3709, 0.3877], ["Si", 0.3742, 0.1232, 0.3955], ["Si", 0.1317, 0.8719, 0.3904], ["Si", 0.3777, 0.6267, 0.3882], ["Si", 0.6267, 0.371, 0.3908], ["Si", 0.8855, 0.1198, 0.3866], ["Si", 0.6191, 0.8734, 0.3889], ["Si", 0.8791, 0.6166, 0.388], ["Si", 0.0016, 0.2505, 0.3435], ["Si", 0.2535, 0.0014, 0.347], ["Si", 0.0014, 0.7504, 0.3464], ["Si", 0.2506, 0.5004, 0.3459], ["Si", 0.4976, 0.2461, 0.3483], ["Si", 0.749, 0.9985, 0.3458], ["Si", 0.4988, 0.7506, 0.344], ["Si", 0.7486, 0.496, 0.3452], ["Si", 0.125, 0.125, 0.3018], ["Si", 0.375, 0.375, 0.3018], ["Si", 0.125, 0.625, 0.3018], ["Si", 0.375, 0.875, 0.3018], ["Si", 0.625, 0.125, 0.3018], ["Si", 0.875, 0.375, 0.3018], ["Si", 0.625, 0.625, 0.3018], ["Si", 0.875, 0.875, 0.3018], ["Si", 0.0, 0.0, 0.2587], ["Si", 0.25, 0.25, 0.2587], ["Si", 0.0, 0.5, 0.2587], ["Si", 0.25, 0.75, 0.2587], ["Si", 0.5, 0.0, 0.2587], ["Si", 0.75, 0.25, 0.2587], ["Si", 0.5, 0.5, 0.2587], ["Si", 0.75, 0.75, 0.2587], ["Si", 0.125, 0.375, 0.2156], ["Si", 0.375, 0.125, 0.2156], ["Si", 0.125, 0.875, 0.2156], ["Si", 0.375, 0.625, 0.2156], ["Si", 0.625, 0.375, 0.2156], ["Si", 0.875, 0.125, 0.2156], ["Si", 0.625, 0.875, 0.2156], ["Si", 0.875, 0.625, 0.2156], ["Si", 0.0, 0.25, 0.1725], ["Si", 0.25, 0.0, 0.1725], ["Si", 0.0, 0.75, 0.1725], ["Si", 0.25, 0.5, 0.1725], ["Si", 0.5, 0.25, 0.1725], ["Si", 0.75, 0.0, 0.1725], ["Si", 0.5, 0.75, 0.1725], ["Si", 0.75, 0.5, 0.1725], ["Si", 0.125, 0.125, 0.1293], ["Si", 0.375, 0.375, 0.1293], ["Si", 0.125, 0.625, 0.1293], ["Si", 0.375, 0.875, 0.1293], ["Si", 0.625, 0.125, 0.1293], ["Si", 0.875, 0.375, 0.1293], ["Si", 0.625, 0.625, 0.1293], ["Si", 0.875, 0.875, 0.1293], ["Si", 0.9996, 0.0021, 0.0856], ["Si", 0.249, 0.2517, 0.0847], ["Si", 0.9956, 0.5023, 0.0852], ["Si", 0.2499, 0.7514, 0.0892], ["Si", 0.5043, 0.9969, 0.085], ["Si", 0.7494, 0.2523, 0.0858], ["Si", 0.5016, 0.4998, 0.0844], ["Si", 0.7495, 0.7484, 0.0825], ["Si", 0.1192, 0.3771, 0.0419], ["Si", 0.3847, 0.1309, 0.0429], ["Si", 0.1317, 0.8756, 0.0455], ["Si", 0.3701, 0.6311, 0.0454], ["Si", 0.6296, 0.3761, 0.0396], ["Si", 0.8756, 0.1294, 0.0424], ["Si", 0.6225, 0.8701, 0.0374], ["Si", 0.8765, 0.6246, 0.0373], ["Si", 0.9792, 0.2703, 0.9967], ["Si", 0.2724, 0.9888, 0.004], ["Si", 0.0353, 0.7333, 0.0007], ["Si", 0.2321, 0.5221, 0.0027], ["Si", 0.529, 0.2284, 0.9958], ["Si", 0.738, 0.0196, 0.9992], ["Si", 0.463, 0.7648, 0.9959], ["Si", 0.7679, 0.4798, 0.9925], ["O", 0.4867, 0.2771, 0.9487], ["Y", 0.2919, 0.2484, 0.5993], ["O", 0.5559, 0.5619, 0.6831], ["Y", 0.4248, 0.8545, 0.7416], ["O", 0.9018, 0.8823, 0.8779], ["O", 0.9329, 0.4328, 0.5758], ["O", 0.0377, 0.522, 0.4784], ["Be", 0.9238, 0.8196, 0.8307], ["Y", 0.0692, 0.9314, 0.5987], ["Y", 0.4522, 0.0993, 0.8279], ["O", 0.7897, 0.5174, 0.7337], ["Y", 0.1339, 0.2734, 0.8235], ["O", 0.9485, 0.9276, 0.7956], ["Y", 0.524, 0.9705, 0.5646], ["O", 0.2749, 0.2286, 0.6726], ["Y", 0.9335, 0.3722, 0.9018], ["Y", 0.7296, 0.2974, 0.7176], ["Y", 0.4921, 0.4903, 0.9308], ["Y", 0.5968, 0.5849, 0.7498], ["O", 0.4119, 0.5957, 0.7926], ["O", 0.1199, 0.1323, 0.6171], ["Y", 0.2798, 0.5011, 0.5058], ["O", 0.0839, 0.2672, 0.7443], ["O", 0.0975, 0.4651, 0.7963], ["Y", 0.4769, 0.7274, 0.844], ["Y", 0.2622, 0.16, 0.7409], ["Y", 0.843, 0.3353, 0.5231], ["O", 0.5542, 0.2057, 0.6999], ["O", 0.5171, 0.0603, 0.8983], ["O", 0.0318, 0.2198, 0.9511], ["Y", 0.968, 0.0939, 0.7448], ["O", 0.6911, 0.569, 0.5953], ["O", 0.8798, 0.9622, 0.61], ["O", 0.9613, 0.2256, 0.854], ["Y", 0.0794, 0.7009, 0.8987], ["O", 0.5598, 0.5484, 0.8676], ["O", 0.3682, 0.8831, 0.9813], ["O", 0.0498, 0.728, 0.829], ["O", 0.7336, 0.1813, 0.8999], ["O", 0.2999, 0.5876, 0.6314], ["O", 0.546, 0.9962, 0.4832], ["Y", 0.9812, 0.7228, 0.4948], ["Y", 0.2087, 0.6305, 0.7936], ["Be", 0.5399, 0.0848, 0.7242], ["O", 0.2747, 0.1383, 0.8761], ["O", 0.616, 0.9654, 0.7204], ["Y", 0.7523, 0.9718, 0.6676], ["Be", 0.8415, 0.551, 0.5774], ["O", 0.2295, 0.4302, 0.5714], ["Y", 0.1082, 0.4459, 0.7191], ["O", 0.8105, 0.7243, 0.8153], ["O", 0.1462, 0.0888, 0.7913], ["O", 0.6994, 0.5135, 0.9482], ["O", 0.4797, 0.6836, 0.954], ["O", 0.1373, 0.036, 0.6997], ["Be", 0.7815, 0.0557, 0.5822], ["O", 0.335, 0.2677, 0.7961], ["O", 0.2515, 0.6198, 0.8676], ["O", 0.368, 0.9034, 0.8406], ["O", 0.2588, 0.3204, 0.4762], ["O", 0.3602, 0.4038, 0.8842], ["Y", 0.9121, 0.5641, 0.7914], ["Y", 0.6073, 0.5758, 0.5289], ["Be", 0.5893, 0.1908, 0.8976], ["O", 0.7459, 0.3636, 0.6494], ["Y", 0.4434, 0.3798, 0.6897], ["O", 0.8783, 0.3722, 0.4469], ["O", 0.862, 0.1587, 0.6838], ["O", 0.0243, 0.79, 0.5546], ["O", 0.6919, 0.7788, 0.6452], ["O", 0.0504, 0.6369, 0.7371], ["O", 0.8284, 0.6222, 0.5324], ["O", 0.8074, 0.9783, 0.9563], ["O", 0.4627, 0.4972, 0.4768], ["O", 0.8153, 0.4456, 0.8414], ["Y", 0.2575, 0.2684, 0.9275], ["O", 0.5905, 0.7716, 0.5594], ["O", 0.8266, 0.1945, 0.5727], ["Y", 0.7884, 0.784, 0.5807], ["O", 0.5603, 0.2578, 0.8521], ["O", 0.9314, 0.5755, 0.9053], ["O", 0.1524, 0.8152, 0.6462], ["O", 0.9683, 0.9533, 0.4742], ["O", 0.2293, 0.8223, 0.7634], ["Be", 0.2975, 0.8166, 0.6433], ["Y", 0.0875, 0.5529, 0.608], ["Y", 0.7061, 0.9673, 0.8908], ["O", 0.1334, 0.3941, 0.8887], ["Y", 0.4621, 0.4082, 0.8216], ["O", 0.444, 0.1581, 0.572], ["O", 0.7941, 0.7885, 0.4673], ["O", 0.8035, 0.1864, 0.7677], ["Y", 0.7566, 0.9888, 0.4795], ["O", 0.4378, 0.3798, 0.6197], ["O", 0.2119, 0.6914, 0.4762], ["Be", 0.3539, 0.495, 0.5957], ["O", 0.3884, 0.8648, 0.6094], ["O", 0.0418, 0.4234, 0.6556], ["O", 0.2961, 0.5124, 0.7123], ["Y", 0.7486, 0.6236, 0.8809], ["O", 0.1532, 0.8971, 0.893], ["O", 0.629, 0.7883, 0.8818], ["Y", 0.9245, 0.2706, 0.6293], ["O", 0.4286, 0.052, 0.7552], ["Y", 0.7651, 0.2338, 0.8329], ["Y", 0.7417, 0.9014, 0.7771], ["Y", 0.0005, 0.9916, 0.9268], ["O", 0.6287, 0.1189, 0.9878], ["O", 0.3708, 0.8644, 0.449], ["O", 0.7581, 0.193, 0.4736], ["Y", 0.075, 0.8247, 0.7127], ["O", 0.741, 0.9681, 0.5439], ["O", 0.8776, 0.3763, 0.9789], ["O", 0.1228, 0.1296, 0.4479], ["O", 0.3031, 0.4526, 0.9648], ["O", 0.663, 0.3796, 0.5382], ["Y", 0.5096, 0.6934, 0.6187], ["O", 0.8885, 0.9058, 0.7147], ["O", 0.5717, 0.7751, 0.7789], ["Y", 0.3388, 0.9673, 0.9089], ["O", 0.0087, 0.8102, 0.9581], ["O", 0.6639, 0.0274, 0.8235], ["O", 0.6337, 0.6206, 0.4471], ["Y", 0.7627, 0.5717, 0.6602], ["O", 0.1351, 0.6266, 0.9821], ["O", 0.6544, 0.0669, 0.6106], ["O", 0.2209, 0.0582, 0.9613], ["O", 0.364, 0.754, 0.684], ["O", 0.9075, 0.6392, 0.6165], ["Be", 0.1683, 0.1276, 0.6638], ["Y", 0.152, 0.9197, 0.822], ["Be", 0.32, 0.6159, 0.6791], ["O", 0.4256, 0.5655, 0.5599], ["Y", 0.6113, 0.2739, 0.5954], ["Be", 0.2447, 0.4833, 0.8804], ["O", 0.5628, 0.3947, 0.757]]}, "structure_after_r2scan": {"lattice_angstrom": [[10.88, 0.0, 0.0], [0.0, 10.88, 0.0], [0.0, 0.0, 31.544]], "sites_fractional": [["Si", 0.0295, 0.0184, 0.4338], ["Si", 0.2239, 0.2381, 0.4358], ["Si", 0.9847, 0.476, 0.4325], ["Si", 0.2688, 0.7602, 0.4338], ["Si", 0.4759, 0.9674, 0.4377], ["Si", 0.7809, 0.2628, 0.428], ["Si", 0.521, 0.5247, 0.4302], ["Si", 0.7306, 0.7248, 0.4265], ["Si", 0.1242, 0.3712, 0.3882], ["Si", 0.3747, 0.1237, 0.3959], ["Si", 0.1306, 0.8736, 0.3904], ["Si", 0.3766, 0.6264, 0.3876], ["Si", 0.6257, 0.3713, 0.3908], ["Si", 0.8857, 0.12, 0.3867], ["Si", 0.6184, 0.873, 0.3883], ["Si", 0.8783, 0.6186, 0.3877], ["Si", 0.0017, 0.2507, 0.3434], ["Si", 0.2538, 0.0023, 0.347], ["Si", 0.0018, 0.7514, 0.3462], ["Si", 0.2495, 0.4993, 0.3456], ["Si", 0.4974, 0.246, 0.3479], ["Si", 0.7492, 0.9986, 0.3457], ["Si", 0.4981, 0.7498, 0.3436], ["Si", 0.7485, 0.496, 0.3451], ["Si", 0.125, 0.125, 0.3018], ["Si", 0.375, 0.375, 0.3018], ["Si", 0.125, 0.625, 0.3018], ["Si", 0.375, 0.875, 0.3018], ["Si", 0.625, 0.125, 0.3018], ["Si", 0.875, 0.375, 0.3018], ["Si", 0.625, 0.625, 0.3018], ["Si", 0.875, 0.875, 0.3018], ["Si", 0.0, 0.0, 0.2587], ["Si", 0.25, 0.25, 0.2587], ["Si", 0.0, 0.5, 0.2587], ["Si", 0.25, 0.75, 0.2587], ["Si", 0.5, 0.0, 0.2587], ["Si", 0.75, 0.25, 0.2587], ["Si", 0.5, 0.5, 0.2587], ["Si", 0.75, 0.75, 0.2587], ["Si", 0.125, 0.375, 0.2156], ["Si", 0.375, 0.125, 0.2156], ["Si", 0.125, 0.875, 0.2156], ["Si", 0.375, 0.625, 0.2156], ["Si", 0.625, 0.375, 0.2156], ["Si", 0.875, 0.125, 0.2156], ["Si", 0.625, 0.875, 0.2156], ["Si", 0.875, 0.625, 0.2156], ["Si", 0.0, 0.25, 0.1725], ["Si", 0.25, 0.0, 0.1725], ["Si", 0.0, 0.75, 0.1725], ["Si", 0.25, 0.5, 0.1725], ["Si", 0.5, 0.25, 0.1725], ["Si", 0.75, 0.0, 0.1725], ["Si", 0.5, 0.75, 0.1725], ["Si", 0.75, 0.5, 0.1725], ["Si", 0.125, 0.125, 0.1293], ["Si", 0.375, 0.375, 0.1293], ["Si", 0.125, 0.625, 0.1293], ["Si", 0.375, 0.875, 0.1293], ["Si", 0.625, 0.125, 0.1293], ["Si", 0.875, 0.375, 0.1293], ["Si", 0.625, 0.625, 0.1293], ["Si", 0.875, 0.875, 0.1293], ["Si", 0.9985, 0.0029, 0.0858], ["Si", 0.2481, 0.2522, 0.0851], ["Si", 0.9947, 0.5024, 0.085], ["Si", 0.2489, 0.7522, 0.089], ["Si", 0.5037, 0.9967, 0.0854], ["Si", 0.7488, 0.2527, 0.086], ["Si", 0.5001, 0.5009, 0.0847], ["Si", 0.7481, 0.7494, 0.0829], ["Si", 0.1184, 0.3761, 0.0417], ["Si", 0.3825, 0.1303, 0.0441], ["Si", 0.1291, 0.877, 0.0456], ["Si", 0.3681, 0.6304, 0.0452], ["Si", 0.6262, 0.3759, 0.0403], ["Si", 0.8733, 0.1285, 0.0423], ["Si", 0.6203, 0.8704, 0.0374], ["Si", 0.8727, 0.6248, 0.0375], ["Si", 0.976, 0.2704, 0.9971], ["Si", 0.2713, 0.9897, 0.0046], ["Si", 0.0304, 0.7351, 0.0015], ["Si", 0.2278, 0.524, 0.0025], ["Si", 0.5241, 0.2286, 0.997], ["Si", 0.7331, 0.0217, 0.9993], ["Si", 0.4607, 0.765, 0.9963], ["Si", 0.764, 0.4783, 0.9932], ["O", 0.4745, 0.2801, 0.9513], ["Y", 0.2836, 0.2499, 0.5974], ["O", 0.546, 0.5616, 0.681], ["Y", 0.4153, 0.8572, 0.7429], ["O", 0.8983, 0.8933, 0.8772], ["O", 0.9244, 0.4371, 0.5753], ["O", 0.0339, 0.5241, 0.4781], ["Be", 0.9179, 0.8234, 0.8308], ["Y", 0.0652, 0.9285, 0.5994], ["Y", 0.4433, 0.1024, 0.8279], ["O", 0.7769, 0.5219, 0.7334], ["Y", 0.1253, 0.2801, 0.8227], ["O", 0.9434, 0.9292, 0.7946], ["Y", 0.5178, 0.9733, 0.5643], ["O", 0.2687, 0.2313, 0.6718], ["Y", 0.9279, 0.3751, 0.902], ["Y", 0.719, 0.3017, 0.717], ["Y", 0.4858, 0.4909, 0.9309], ["Y", 0.5824, 0.5867, 0.7479], ["O", 0.4024, 0.5992, 0.7927], ["O", 0.1169, 0.1307, 0.6163], ["Y", 0.2757, 0.503, 0.505], ["O", 0.0779, 0.2741, 0.7444], ["O", 0.087, 0.4706, 0.7963], ["Y", 0.4732, 0.7301, 0.8438], ["Y", 0.2543, 0.1646, 0.7406], ["Y", 0.8392, 0.3353, 0.5229], ["O", 0.5448, 0.2064, 0.6996], ["O", 0.5124, 0.0634, 0.8975], ["O", 0.028, 0.2204, 0.9513], ["Y", 0.9602, 0.1014, 0.7441], ["O", 0.6824, 0.5721, 0.5946], ["O", 0.8743, 0.9609, 0.6096], ["O", 0.9538, 0.2313, 0.8537], ["Y", 0.0757, 0.702, 0.8999], ["O", 0.5535, 0.5511, 0.8674], ["O", 0.3673, 0.8846, 0.9819], ["O", 0.0438, 0.7338, 0.8306], ["O", 0.7273, 0.1854, 0.8996], ["O", 0.2945, 0.5917, 0.6307], ["O", 0.5446, 0.9969, 0.4822], ["Y", 0.9799, 0.7227, 0.4958], ["Y", 0.1992, 0.6354, 0.7952], ["Be", 0.5306, 0.0858, 0.724], ["O", 0.2693, 0.1375, 0.8763], ["O", 0.6081, 0.9679, 0.7206], ["Y", 0.7436, 0.9765, 0.6672], ["Be", 0.8338, 0.555, 0.577], ["O", 0.2218, 0.4343, 0.5708], ["Y", 0.0997, 0.4529, 0.7184], ["O", 0.8055, 0.7287, 0.8164], ["O", 0.1376, 0.094, 0.7911], ["O", 0.6946, 0.5113, 0.9488], ["O", 0.4767, 0.6856, 0.9538], ["O", 0.1298, 0.0415, 0.6997], ["Be", 0.7778, 0.0567, 0.582], ["O", 0.3267, 0.2709, 0.7966], ["O", 0.2452, 0.6205, 0.8687], ["O", 0.3621, 0.9051, 0.8406], ["O", 0.2558, 0.3203, 0.4766], ["O", 0.3542, 0.4041, 0.8841], ["Y", 0.9018, 0.568, 0.7908], ["Y", 0.6014, 0.578, 0.5282], ["Be", 0.5852, 0.1913, 0.8956], ["O", 0.7363, 0.366, 0.6485], ["Y", 0.4335, 0.3799, 0.6875], ["O", 0.8759, 0.3735, 0.4465], ["O", 0.8544, 0.1641, 0.6834], ["O", 0.0378, 0.7762, 0.5565], ["O", 0.6811, 0.7828, 0.6451], ["O", 0.0408, 0.6421, 0.738], ["O", 0.823, 0.6295, 0.5328], ["O", 0.8009, 0.98, 0.956], ["O", 0.4597, 0.4989, 0.476], ["O", 0.807, 0.4501, 0.8414], ["Y", 0.2518, 0.2685, 0.928], ["O", 0.5808, 0.7746, 0.5589], ["O", 0.8241, 0.1954, 0.5725], ["Y", 0.7769, 0.7859, 0.5814], ["O", 0.5537, 0.2607, 0.8516], ["O", 0.9249, 0.5783, 0.9057], ["O", 0.1444, 0.816, 0.6483], ["O", 0.9678, 0.955, 0.4751], ["O", 0.2201, 0.8268, 0.765], ["Be", 0.2899, 0.819, 0.6447], ["Y", 0.079, 0.5627, 0.6061], ["Y", 0.7029, 0.9711, 0.8899], ["O", 0.1271, 0.3958, 0.8891], ["Y", 0.4545, 0.4115, 0.8213], ["O", 0.438, 0.1597, 0.5716], ["O", 0.7938, 0.7903, 0.4669], ["O", 0.7995, 0.1983, 0.7674], ["Y", 0.7545, 0.9897, 0.4798], ["O", 0.4293, 0.3807, 0.6179], ["O", 0.2107, 0.6916, 0.4748], ["Be", 0.3455, 0.4965, 0.5947], ["O", 0.3783, 0.8684, 0.61], ["O", 0.0332, 0.4313, 0.655], ["O", 0.2892, 0.5131, 0.7111], ["Y", 0.742, 0.6252, 0.8812], ["O", 0.149, 0.8982, 0.8946], ["O", 0.6246, 0.7921, 0.8817], ["Y", 0.9173, 0.2773, 0.6292], ["O", 0.4197, 0.0548, 0.7554], ["Y", 0.7587, 0.2395, 0.8326], ["Y", 0.7353, 0.9028, 0.7763], ["Y", 0.9959, 0.9936, 0.9281], ["O", 0.6247, 0.1211, 0.987], ["O", 0.3703, 0.8641, 0.4488], ["O", 0.7567, 0.1935, 0.473], ["Y", 0.0653, 0.8309, 0.7148], ["O", 0.7359, 0.9685, 0.5439], ["O", 0.8746, 0.3765, 0.9794], ["O", 0.1235, 0.1289, 0.4489], ["O", 0.2943, 0.4592, 0.9626], ["O", 0.6597, 0.382, 0.5376], ["Y", 0.4985, 0.6952, 0.6175], ["O", 0.8777, 0.9122, 0.715], ["O", 0.5652, 0.7758, 0.7787], ["Y", 0.3347, 0.9688, 0.9091], ["O", 0.0015, 0.8111, 0.9587], ["O", 0.6598, 0.0313, 0.8225], ["O", 0.6324, 0.622, 0.4466], ["Y", 0.7522, 0.5736, 0.6594], ["O", 0.1299, 0.629, 0.983], ["O", 0.6498, 0.0702, 0.6098], ["O", 0.2212, 0.0613, 0.9622], ["O", 0.3574, 0.7559, 0.6849], ["O", 0.8972, 0.6426, 0.6166], ["Be", 0.1645, 0.1292, 0.6629], ["Y", 0.1424, 0.9265, 0.8234], ["Be", 0.3138, 0.618, 0.6786], ["O", 0.4199, 0.567, 0.5594], ["Y", 0.6045, 0.2759, 0.5942], ["Be", 0.2389, 0.4844, 0.8818], ["O", 0.5519, 0.3972, 0.7561]]}, "definitions": "The barrier for holes is the channel's valence edge less the insulator's, and that for electrons is the insulator's conduction edge less the channel's. By our own rule, the glass's valence edge passes over one filled level for every 20 anions, which in oxides usually puts it 0.2 to 0.7 eV under the highest, and with nitrogen can put it further. Its conduction edge passes over up to as many empty levels that are spread over fewer than ten atoms.", "run_times": ["r²SCAN and HSE06 on the channel's crystal in our DFT code (8 atoms): 26 s on 16 vCPUs (Intel Xeon).", "melt, quench and vibrations of the glass with PET-MAD, 6 runs (108 atoms): 1,020 to 1,304 s each on 4 vCPUs (Intel Xeon).", "r²SCAN relaxation of the glass in our DFT code, 6 runs (108 atoms): 261 to 373 s each on 16 vCPUs (Intel Xeon).", "levels of the glass in our DFT code, once with HSE06 and twice with dielectric-dependent PBE0, 6 runs (108 atoms): 363 to 672 s each on 16 vCPUs (AMD EPYC, Intel Xeon).", "melt and quench of the insulator on the channel with PET-MAD, 10 runs (224 atoms): 457 to 1,661 s each on 16 vCPUs (AMD EPYC, Intel Xeon).", "r²SCAN relaxation of the stack in our DFT code, 10 runs (224 atoms): 122 to 315 s each on 16 vCPUs (AMD EPYC, Intel Xeon)."]}